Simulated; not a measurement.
{"formula": "CoO2", "space_group": "C2/m", "property": "effective masses", "method": {"name": "r²SCAN+U+rVV10 without spin–orbit coupling or phonons, as the bare bands' conductivity masses, averaged over each edge's carriers at 300 K", "program": "The DFT code and BoltzTraP2 26.3.1"}, "notes": ["The layers lie in the ab plane.", "A carrier's mass is the harmonic mean over directions.", "The distance to the next band is the least at one k-point, among the states within 0.1 eV of the edge.", "The moments are held in their order, which a real crystal may have lost at 300 K. Another order, even of nearly the same energy, can halve or double a heavy mass.", "These masses can depend strongly on the U, and with the same U two codes differed by a quarter in one of our tests. Real carriers in such a crystal may hop as small polarons, which are left out.", "The remaining notes are on the crystal's structure and ground state.", "In our tests on oxides, the gap in r²SCAN with a U missed measured ones by 0.5 eV on average, and was about as often too wide as too narrow.", "r²SCAN+U+rVV10 can choose the wrong magnetic order, or give one to a crystal that really has none."], "caution": "Some of these results are doubtful; see the notes after them.", "structure": {"cell": {"a": 4.895, "b": 2.783, "c": 4.68, "beta": 111.01}, "sites": [["Co", "2a", 0, 0, 0], ["O", "4i", 0.2597, 0, 0.7871]], "relaxed_in": "r²SCAN+U+rVV10 (U = 2.3 eV on Co)", "starting_structure": "a calculated one from the Materials Project"}, "values": {"electron_mass_mₑ": 4.0, "electron_masses_by_direction_mₑ": {"along b": 2.3, "at 4° from a": 3.7, "at 4° from the normal to the ab plane": 24}, "electron_mass_within_layers_mₑ": 2.8, "electron_density_of_states_mass_mₑ": 8.4, "effective_density_of_conduction_states_at_300_K_per_cm3": 6.1e+20, "distance_to_the_next_conduction_band_of_its_spin_eV": 0.86, "hole_mass_mₑ": 2.0, "hole_masses_by_direction_mₑ": {"at 2° from c": 1.6, "along b": 2.3, "at 2° from the normal to the bc plane": 2.5}, "hole_mass_within_layers_mₑ": 2.3, "hole_density_of_states_mass_mₑ": 4.1, "effective_density_of_valence_states_at_300_K_per_cm3": 2.1e+20, "distance_to_the_next_valence_band_of_its_spin_eV": 0.11}, "ground_state": {"method": "r²SCAN+U+rVV10", "program": "dft", "energy_above_hull_meV_per_atom": 200, "magnetic_order": "antiferromagnetic"}, "notes_on_the_results": {"notes": ["The magnetic cell is twice as large as the crystal's primitive cell. That folds the bands, so the next band can be the same one, brought from another wavevector.", "The remaining notes are on the crystal's structure and ground state.", "The crystal's structure is within 0.1 Å of space group R-3m.", "The crystal's relaxation began in space group P-1 with 12 atoms in the primitive cell, and ended within 0.03 Å of the higher symmetry of space group C2/m.", "Another structure of this formula, one from our own calculations in space group Pnnm, lies 85 meV per atom below the crystal.", "Another structure of this formula, in space group C2/m, lies 52 meV per atom below the crystal."], "on_the_method": {"known_error": "We have no test on magnets or on bands as narrow as its electrons', whose masses depend strongly on the functional and the U, and whose real carriers often hop as small polarons."}}, "run_times": {"this_property": ["r²SCAN+U+rVV10 single point with band energies, 5 runs (6 atoms, 624 k-points, spin-polarised): from 9 s (bands at 2 k-points) to 13 s (bands at 320 k-points) on 16 vCPUs, summing to 54 s.", "BoltzTraP2, band interpolation and Boltzmann transport (6 atoms, 8 bands, 731 irreducible k-points): 15 s on 4 vCPUs (AMD EPYC).", "Together these used 15 vCPU-minutes."]}}